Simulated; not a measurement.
{"formula": "SrAsS3", "space_group": "P1", "property": "band gap under pressure", "method": {"name": "r²SCAN+rVV10, from cells of slightly less and more volume with the shape and atoms relaxed, at 0 K", "program": "dft", "known_error": "In our tests of r²SCAN on nine mostly stiff crystals without moments, the gap's dE/d ln V was on average 1.0 eV from the measured one and its dE/dP 7 meV per GPa, though a soft crystal's error per GPa can be many times that."}, "notes": ["The remaining notes are on the crystal's structure and ground state.", "The gap in r²SCAN+rVV10 is typically 20 to 30% too narrow, by our tests."], "caution": "Some of these results are doubtful; see the notes after them.", "structure": {"cell": {"a": 5.313, "b": 6.958, "c": 8.044, "alpha": 78.35, "beta": 87.35, "gamma": 70.89}, "sites": [["Sr", "1a", 0, 0, 0], ["Sr", "1a", 0.2283, 0.3396, 0.3393], ["As", "1a", 0.0034, 0.7975, 0.4621], ["As", "1a", 0.1028, 0.485, 0.857], ["S", "1a", 0.2461, 0.7445, 0.7213], ["S", "1a", 0.3553, 0.7338, 0.2993], ["S", "1a", 0.4094, 0.2258, 0.0071], ["S", "1a", 0.8179, 0.1335, 0.3674], ["S", "1a", 0.8229, 0.6128, 0.0414], ["S", "1a", 0.9489, 0.3487, 0.6848]], "relaxed_in": "r²SCAN+rVV10", "starting_structure": "a calculated one from the Alexandria database"}, "values": {"gap_slope_with_pressure_meV_per_GPa": null, "gap_slope_with_log_volume_eV": null, "least_direct_gap_slope_with_log_volume_eV": null, "hydrostatic_bulk_modulus_GPa": 22.8}, "ground_state": {"method": "r²SCAN+rVV10", "program": "dft", "energy_above_hull_meV_per_atom": 102, "band_gap_eV": 1.88, "magnetic_order": "none"}, "notes_on_the_results": {"notes": ["With 2% less and more volume (steps of 0.02 in ln V), and the shape and atoms relaxed, the pressure changes by +0.44 and −0.47 GPa, which is a bulk modulus of 22.8 GPa. Each 1% of volume changes a by 1.12%, b by 0.00% and c by −0.05%, and the angles too.", "The r²SCAN+rVV10 gap changes by −61 meV when squeezed and by +21 meV when stretched. Those make no single slope. The squeezed side alone gives a dE/d ln V of 3.06 eV and the stretched side 1.05, and neither counts as a result.", "The least direct gap changes by −18 meV when squeezed and by +9 meV when stretched. Those make no single slope. The squeezed side alone gives a dE/d ln V of 0.88 eV and the stretched side 0.47, and neither counts as a result.", "The remaining notes are on the crystal's structure and ground state.", "The crystal lies 102 meV per atom above another structure of this formula, one built by analogy with a form of SrPS₃, in space group P2_1/c."]}, "run_times": {"this_property": ["r²SCAN+rVV10 relaxation in a fixed cell, 11 runs (10 atoms, 140 k-points): from 9 s (1 step) to 48 s (7 steps) on 16 vCPUs, summing to 5.0 min.", "r²SCAN+rVV10 single point with band energies, 3 runs (10 atoms, 40 k-points): from 7 s to 12 s (both of those: bands at 71 k-points) on 16 vCPUs (AMD EPYC), summing to 29 s.", "Together these used 88 vCPU-minutes."]}}